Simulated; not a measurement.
{"formula": "NiPtGe2", "space_group": "P2_1/m", "property": "Bader charges", "method": {"name": "r²SCAN, with Bader's analysis of the density", "program": "our DFT code", "known_error": "In our tests on over 100 crystals, our DFT code's and VASP's mean charges of an element differed by 0.01 e in the median, and by about 0.3 e at most, in perchlorates, where our DFT code's match a calculation with all the electrons."}, "notes": ["Sites are numbered by element in the order of the structure's list, and are given only where an element's atoms differ by 0.05 e or more.", "A Bader charge is not an oxidation state: in a salt it's usually smaller, and in an alloy it also counts how the atoms share the space.", "Our own script averages the atoms' charges, and gives any maximum of the density on a bond between two like atoms of a non-metal or metalloid to those atoms.", "Electrons between the atoms, as in an electride, count as an atom's unless the density has a maximum there.", "The values leave out spin–orbit coupling."], "values": {"mean_charges_e": {"Ni": -0.06, "Pt": -0.73, "Ge": 0.39}, "charges_of_unlike_sites_e": {"Ge1": 0.35, "Ge2": 0.44}, "mean_basin_volumes_Å3": {"Ni": 12.0, "Pt": 19.1, "Ge": 14.3}}, "structure": {"cell": {"a": 5.458, "b": 3.604, "c": 6.061, "beta": 90.06}, "sites": [["Ni", "2e", 0.0036, 0.25, 0.3036], ["Pt", "2e", 0.4998, 0.25, 0.1997], ["Ge", "2e", 0.1734, 0.25, 0.9118], ["Ge", "2e", 0.7105, 0.25, 0.583]], "relaxed_in": "r²SCAN", "starting_structure": "a calculated one from the Open Quantum Materials Database"}, "ground_state": {"method": "r²SCAN", "program": "our DFT code", "energy_above_hull_meV_per_atom": 0, "magnetic_order": "none"}, "run_times": {"this_property": ["Our DFT code, r²SCAN single point with Bader charges (8 atoms, 720 k-points): 15 s on 16 vCPUs (AMD EPYC)."]}}